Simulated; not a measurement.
{"formula": "Zn2HfF8", "space_group": "C2/m", "property": "band gap", "method": {"name": "HSE06, without phonons or spin–orbit coupling, but for the values that name the coupling", "program": "dft"}, "notes": ["HSE06's band edges were sought on its k-mesh, at points where the ground state's bands lie at or near their edges, and where its own levels pointed to a narrower gap. So a place that symmetry doesn't fix is usually taken from those bands, and is only rough.", "The change that spin–orbit coupling makes to the gap is from HSE06 made self-consistent with it.", "Coordinates of k are in the reciprocal axes of the conventional cell."], "structure": {"cell": {"a": 9.334, "b": 6.955, "c": 4.278, "beta": 93.53}, "sites": [["Zn", "4i", 0.3811, 0, 0.7242], ["Hf", "2a", 0, 0, 0], ["F", "4i", 0.1724, 0, 0.7438], ["F", "4i", 0.4036, 0, 0.2423], ["F", "8j", 0.1007, 0.2097, 0.248]], "relaxed_in": "r²SCAN", "starting_structure": "a calculated one from the Alexandria database"}, "values": {"band_gap_eV": 7.2, "gap_type": "indirect", "valence_top_at": "near k = (0.61, 0, 0.43)", "conduction_bottom_at": "Γ", "least_direct_gap_eV": 7.55, "least_direct_gap_at": "Γ", "band_gap_with_spin_orbit_eV": 7.2, "least_direct_gap_with_spin_orbit_eV": 7.54}, "ground_state": {"method": "r²SCAN", "program": "dft", "energy_above_hull_meV_per_atom": 68, "band_gap_eV": 5.47, "band_gap_with_spin_orbit_eV": 5.47, "magnetic_order": "none"}, "notes_on_the_results": {"on_the_method": {"known_error": "In our tests on 19 halides to which it gave over 6 eV, HSE06 was 2 eV narrower than the measured gap on average."}}, "run_times": {"this_property": ["HSE06 single point with band energies, 2 runs (11 atoms): 13 s (36 k-points, bands at 1 k-point) and 17 s (45 k-points, bands at 9 k-points) on 16 vCPUs (AMD EPYC).", "HSE06+SOC single point with band energies (11 atoms, 36 k-points, bands at 1 k-point): 72 s on 16 vCPUs (AMD EPYC).", "Together these used 27 vCPU-minutes."]}}